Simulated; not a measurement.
{"formula": "AgCrO2F2", "space_group": "P2_1/m", "property": "relaxed structure and formation energy", "method": {"name": "r²SCAN+U (U = 1 eV on Cr)", "program": "dft", "known_error": "On oxides and halides with a U in our tests, it missed measured formation enthalpies by 0.03 eV per atom and volumes by 1% on average. Its competing phases and elements may have used any of our builds. Put on one zero, their energies agreed within 0.13 meV per atom in nine of ten, but about one magnetic run in fifty ended in another state."}, "notes": ["The hull is built from a list of measured and predicted phases of these elements, in the same method. Most of those were relaxed by a learned potential and then loosely by DFT, which in a few left the potential's cell as it was.", "The energies of the metals with a U, and of O₂, F₂ and Cl₂, each have a shift that is fitted to measured formation enthalpies.", "In our tests on fluorides of Cr and Co, the method favoured the metal's higher valence by about 0.2 eV per metal atom, which bears on the energy above the hull.", "A label such as O1 counts that element's sites, in the structure's order.", "The formation energy is relative to fcc Ag, Cr's fitted energy, O₂'s fitted energy and F₂'s fitted energy.", "Our list of phases has no other structure of this formula, so none was compared.", "Its gap is called direct or indirect in the zone of the magnetic cell, which is twice as large as the crystal's primitive cell and folds its bands.", "r²SCAN+U can choose the wrong magnetic order, or give one to a crystal that really has none."], "caution": "Some of these results are doubtful; see the notes after them.", "values": {"formation_energy_eV_per_atom": -1.722, "energy_above_hull_meV_per_atom": 95, "band_gap_eV": 0.83, "gap_is_direct": true, "least_direct_gap_eV": 0.83, "density_g_per_cm3": 5.11, "volume_Å3_per_atom": 12.45, "magnetic_order": "antiferromagnetic", "kind_of_order_is_decided_in_this_method": true, "net_moment_μB_per_formula_unit": 0.0, "dimensions_of_bonding": 3, "is_polar": false, "nearest_neighbours_Å": {"Cr–O": 1.6, "Cr–F": 1.89, "Ag–O": 2.11}, "neighbours": {"Ag": "1 O at 2.11 Å and 5 F (1 at 2.31, 2 at 2.35 and 2 at 2.53 Å) [AgOF₅ octahedron, uneven bonds, angles 80 to 101°]", "Cr": "4 O (1 at 1.60, 2 at 1.86 and 1 at 2.09 Å) and 2 F at 1.89 and 1.95 Å [CrO₄F₂ octahedron, uneven bonds, angles 75 to 105°]", "O1": "1 Cr at 1.60 Å and 1 Ag at 2.11 Å (Cr–O–Ag 136°)", "O2": "3 Cr (2 at 1.86 and 1 at 2.09 Å, the nearest two 150° apart)", "F1": "1 Cr at 1.95 Å and 3 Ag (1 at 2.31 and 2 at 2.53 Å)", "F2": "1 Cr at 1.89 Å and 2 Ag at 2.35 Å"}, "shortest_distances_of_other_pairs_Å": {"Cr–Cr": 3.14, "Ag–Cr": 3.45, "Ag–Ag": 3.58}, "lowest_mixture_of_other_formulas": [{"formula": "Ag2CrO4", "space_group": "Pnma", "share_of_atoms": 0.467, "formation_energy_eV_per_atom": -1.107, "structure_is_from": "the Materials Project"}, {"formula": "CrF3", "space_group": "R-3c", "share_of_atoms": 0.333, "formation_energy_eV_per_atom": -3.044, "structure_is_from": "the Materials Project"}, {"formula": "Ag2CrF5", "space_group": "C2/c", "share_of_atoms": 0.133, "formation_energy_eV_per_atom": -2.145, "structure_is_from": "Alexandria"}, {"formula": "O2", "share_of_atoms": 0.067}], "energy_above_that_mixture_meV_per_atom": 95}, "structure": {"cell": {"a": 6.669, "b": 3.581, "c": 6.906, "beta": 115.11}, "sites": [["Ag", "2e", 0.1673, 0.25, 0.2524], ["Cr", "2e", 0.3581, 0.25, 0.8021], ["O", "2e", 0.1726, 0.25, 0.5607], ["O", "2e", 0.5861, 0.25, 0.1242], ["F", "2e", 0.1251, 0.25, 0.9021], ["F", "2e", 0.5939, 0.25, 0.7197]], "relaxed_in": "r²SCAN+U (U = 1 eV on Cr)", "before_relaxation": {"source": "a calculated one from the Open Quantum Materials Database", "space_group": "P2_1/m", "cell": {"a": 6.262, "b": 3.625, "c": 6.774, "beta": 110.32}, "sites": [["Ag", "2e", 0.1468, 0.25, 0.2658], ["Cr", "2e", 0.3693, 0.25, 0.8098], ["O", "2e", 0.1587, 0.25, 0.5752], ["O", "2e", 0.5826, 0.25, 0.1188], ["F", "2e", 0.1187, 0.25, 0.9247], ["F", "2e", 0.6036, 0.25, 0.6909]]}}, "notes_on_the_results": {"notes": ["DFT reaches this structure both by itself and after a learned potential has taken the relaxation's first steps. No distortion of lower symmetry was looked for, except any that an order of spins or orbitals brings, so the crystal may be unstable against one.", "Through its 1 O and 5 F, Ag shares edges with 4 Ag, and corners with 6 Cr. Through its 4 O and 2 F, Cr shares edges with 2 Cr, and corners with 6 Ag and 2 Cr (Cr–O–Cr 150°).", "In its magnetic order, a distortion shifts atoms by up to 0.01 Å, which is averaged out in the structure that is given.", "Occupations of the d shells' natural orbitals, out of 1 for each spin, with U = 1 eV on Cr: Cr, majority 0.96, 0.62, 0.45, 0.44, 0.33 and minority 0.38, 0.29, 0.28, 0.24, 0.19.", "The electrons with a U may settle in several states, and this is the lowest that a search found in this cell.", "In our tests on oxides of tetravalent or pentavalent Cr, so narrow a gap in r²SCAN with a U was typically a quarter of HSE06's. So it may be several times too narrow, though the only one that we could set against measurement was too wide."]}, "run_times": {"relaxation_and_ground_state": ["The learned potential PET-OMat, first guess at the structure, which DFT may not use (12 atoms): 8 s on 4 vCPUs (Intel Xeon).", "r²SCAN+U single point, 21 runs (12 atoms): from 6 s to 31 s (both of those: 60 k-points, spin-polarised) on 4 vCPUs (AMD EPYC), summing to 5.7 min.", "r²SCAN+U single point, 28 runs (spin-polarised): from 7 s (24 atoms, 3×3×3 k-mesh, light settings) to 25 s (24 atoms, 96 k-points, light settings) on 16 vCPUs (AMD EPYC), summing to 5.8 min.", "r²SCAN+U search for the lowest filling of the orbitals, 3 runs (spin-polarised, light settings): from 13 s (12 atoms, 16 k-points) to 16 s (24 atoms, 8 k-points) on 4 vCPUs (AMD EPYC), summing to 43 s.", "r²SCAN+U relaxation, 12 runs: from 9 s (12 atoms, 64 k-points, spin-polarised, 2 steps) to 53 s (24 atoms, 4×4×4 k-mesh, spin-polarised, 11 steps) on 16 vCPUs (AMD EPYC), summing to 5.4 min.", "r²SCAN+U single point with band energies, 2 runs (24 atoms, 128 k-points, spin-polarised): 32 s (bands at 38 k-points) and 94 s (bands at 279 k-points) on 16 vCPUs (AMD EPYC).", "Together these used 4.0 vCPU-hours."]}}